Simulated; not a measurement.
{"formula": "SrZnCr(PO4)2", "space_group": "P-1", "property": "band gap and magnetic moments under pressure", "method": {"name": "r²SCAN+U (U = 1 eV on Cr), from cells of slightly less and more volume with the shape and atoms relaxed, at 0 K", "program": "dft", "known_error": "In our tests of r²SCAN on nine mostly stiff crystals without moments, the gap's dE/d ln V was on average 1.0 eV from the measured one and its dE/dP 7 meV per GPa, though a soft crystal's error per GPa can be many times that, and those tests say nothing of a magnet's slopes."}, "notes": ["The remaining notes are on the crystal's structure and ground state.", "In our tests on oxides, the gap in r²SCAN with a U missed measured ones by 0.5 eV on average, and was about as often too wide as too narrow.", "r²SCAN+U can choose the wrong magnetic order, or give one to a crystal that really has none."], "values": {"gap_slope_with_pressure_meV_per_GPa": 18.6, "gap_slope_with_log_volume_eV": -1.57, "least_direct_gap_slope_with_log_volume_eV": -1.66, "log_moment_slope_with_log_volume": 0.08, "hydrostatic_bulk_modulus_GPa": 84.6}, "structure": {"cell": {"a": 5.584, "b": 6.712, "c": 9.273, "alpha": 109.19, "beta": 102.65, "gamma": 98.8}, "sites": [["Sr", "2i", 0.2447, 0.2029, 0.4434], ["Zn", "2i", 0.5043, 0.4006, 0.1383], ["Cr", "2i", 0.1325, 0.8477, 0.0424], ["P", "2i", 0.1104, 0.5809, 0.2667], ["P", "2i", 0.3389, 0.0215, 0.794], ["O", "2i", 0.1195, 0.9254, 0.847], ["O", "2i", 0.1403, 0.415, 0.1096], ["O", "2i", 0.1555, 0.8039, 0.2534], ["O", "2i", 0.1559, 0.4781, 0.7128], ["O", "2i", 0.2444, 0.991, 0.6209], ["O", "2i", 0.3135, 0.5673, 0.4006], ["O", "2i", 0.4468, 0.1024, 0.1798], ["O", "2i", 0.4561, 0.2649, 0.9046]], "relaxed_in": "r²SCAN+U (U = 1 eV on Cr)", "starting_structure": "a calculated one from the Materials Project"}, "ground_state": {"method": "r²SCAN+U", "program": "dft", "energy_above_hull_meV_per_atom": 37, "band_gap_eV": 2.39, "magnetic_order": "antiferromagnetic"}, "notes_on_the_results": {"notes": ["With 2% less and more volume (steps of 0.02 in ln V), and the shape and atoms relaxed, in the same magnetic order, the pressure changes by +1.81 and −1.58 GPa, which is a bulk modulus of 84.6 GPa. Each 1% of volume changes a by 0.31%, b by 0.38% and c by 0.37%, and the angles too.", "The r²SCAN+U gap changes by +33 meV when squeezed and by −30 meV when stretched, so dE/d ln V is −1.57 eV and dE/dP is 18.6 meV per GPa.", "The least direct gap changes by +35 meV when squeezed and by −32 meV when stretched, so its dE/d ln V is −1.66 eV and its dE/dP is 19.6 meV per GPa.", "The integral of the spin density's size, which is 0.31 μB per atom, changes by −0.17% when squeezed and by +0.17% when stretched, so d ln m/d ln V is 0.08."]}, "run_times": {"this_property": ["r²SCAN+U relaxation in a fixed cell, 11 runs (26 atoms, 140 k-points, spin-polarised): from 1.7 min (3 steps) to 5.3 min (6 steps) on 16 vCPUs (AMD EPYC), summing to 36 min.", "r²SCAN+U single point with band energies, 3 runs (26 atoms, 140 k-points, spin-polarised): from 80 s to 2.3 min (both of those: bands at 83 k-points) on 16 vCPUs (AMD EPYC), summing to 5.0 min.", "Together these used 11 vCPU-hours."]}}